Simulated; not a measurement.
{"film": "Ir", "face": "Ir(111)", "precursor": "Ir(hfac)(CO)2", "co_reactants": ["HCHO"], "abbreviations": {"Hhfac": "hexafluoroacetylacetone (enol), C5H2O2F6", "hfac": "hexafluoroacetylacetonate, C5HO2F6"}, "about": "A calculated cycle of thermal atomic layer deposition (ALD), in growth on one face of the film itself, so it says nothing of nucleation on another material. Its values are calculated, and use a measurement only where they say so. The precursor and the process may never have been tried, and volatility wasn't calculated. * marks an adsorbed species, (g) a gas and (s) a solid. Formulas show which atoms are joined, and no multiple bonds.", "caveat": "In rev-vdW-DF2's tests of this slab with Cl, CO and an adatom, a finer k-mesh than the energies' moved an energy of adsorption by up to 0.02 eV (1.0%), a wider cell (where the site was the same) by 0.05 eV (2.3%), and more held layers by 0.06 eV (2.9%), where the percentages are of those energies' mean size.", "series": ["Thermal ALD on Ir(111) with HCHO, in which the metal's precursor changes", "Thermal ALD on Ir(111) from Ir(hfac)(CO)2, in which the co-reactant changes", "Thermal ALD from Ir(hfac)(CO)2 and HCHO, in which the film or its face changes"], "conditions": "Ir(hfac)(CO)2 at 10 Pa for 2 s, then HCHO at 100 Pa for 10 s, each followed by 5 s in vacuum.", "method": {"slab": "The slab was cut from the crystal at rev-vdW-DF2's lattice (a = 3.859 Å), and is 11.1 Å thick, with its lowest 67% of atoms held.", "dft": "Plane-wave PAW DFT in our DFT code. Each adsorbed fragment and each step was calculated alone on a slab about 11 to 14 Å wide. Learned potentials proposed poses and paths, and rev-vdW-DF2 gave the structures and the adsorbates' harmonic vibrations. r²SCAN+rVV10, optB88-vdW and RPBE are single points on those. optB88-vdW is close kin to rev-vdW-DF2, so their agreement shows little. RPBE has no dispersion, and can leave a molecule unbound on those structures, which acts as a false barrier to its landing, so its kinetics means little for bulky precursors.", "network": "The steps were listed by rule: the loss of each ligand, the scissions of small fragments, chosen transfers of H and of ligands, and the ways to volatile products. A step outside that list may be faster. A metal complex or silane that any of our cycles doses is taken only in the pose in which it lands, even where a step makes it on the face. Some have a form that is lower by 0.2 to about 2 eV, so such a step can be far too slow. A larger ligand breaks down only by the one or two routes that a rough search with the learned potential PET-MAD found easiest, and takes H in one order. That choice matters: for one Ru precursor, adding other cycles' carbon fragments cut the growth 7 to 600 times, and the precursor's own deposition thousands of times.", "rates": "Harmonic transition-state theory, on the adsorbates' own modes less a saddle's lowest, with those under 50 cm⁻¹ raised to that, and ideal gases with their full entropy. There's no tunnelling, and equivalent paths count once. Diffusion and a molecule's landing in its adsorbed state are assumed to have no barrier. An atom joins or leaves a solid, with no barrier, as a bare adatom. On a flat face a lone one usually lies well above the solid, so the last ligand may leave more easily at a real step or island. A metal atom can also do so with one of the face's O, as at a kink, and in a further run with one halogen. Either can give etching, which may or may not be real. Where DFT's layers of a compound film's own elements, or of Al or Zn, gather into islands, atoms also pass straight between those and the solids, which can speed etching as well as growth, though a step's values are a lone adatom's. Other atoms first have to leave theirs.", "simulation": "Our own mean-field rate equations, with 15 sites a nm² and nothing fitted to measurements, ran from the clean face for up to 100 cycles. Residues can go on building up for thousands, so even a growth that isn't marked as still changing may later fall, or stop. By-products never return, one with a metal, Si or B but no C or H leaves no faster than its vapour pressure in that functional allows (where it isn't also a reactant, and the calculated solids and 100 Pa of O2 can make it up; RPBE's is often many powers of ten above the others', and can give false etching), and the face keeps its structure. In a cycle, residues stay on top and block the face, and a solid that their chemical potentials favour is only noted. The precursor was also run by itself, on the steps that all its cycles on this face share, and once more with its metal's carbides, nitrides, oxides and phosphides free to grow and one atomic layer of the film within reach. Any carbon of its own can also become graphite, with no barrier, in a third such run, and in no other. In those three its own O, and its N except on a nitride, are crowded as its other fragments are. No other solid has a surface of its own, so the model can miss the growth of an oxide that ends a real window. The cycles ended sooner only where they repeated exactly, or were very slow to integrate. Any others are marked as still changing if their deposit varied by over 5% plus 0.005 atoms a nm² in the last 30, unless they swing. A swing's mean can depend on the time steps. Bare foreign adatoms that are under 1e-20 a site name no solid, unless the face also holds islands of them, or bare carbon chains.", "crowding": "A fragment's binding weakens as in DFT's layers of it, or of one with the same two or more atoms other than H, and steeply beyond the densest, which a small cell can make too sharp for a large ligand. Any other, and NH3, is raised by the layer's spreading pressure times its van der Waals footprint, and if it's volatile by at most its binding. Any attraction in DFT's layers is left out, unless single atoms gather into islands. A gas with a calculated vapour pressure counts as volatile above 1e-4 Pa, a sharp switch that can itself start or stop the growth. Only this cycle's own layers lend their curves, so another cycle on this face may crowd the same fragment differently. A molecule that may lie on top of the layer takes almost no room, so one that evaporates slowly can pile up past a layer. A metal complex's saddle is raised as its reactants are, and any other by the mean of its two sides. There are no hydrogen bonds between unlike species, so NH3 and H2O are hindered too much. In 5678 of our rev-vdW-DF2 calculations of a fragment or a saddle in a layer of another, made after this rule was chosen, the mean rise was 0.52 eV, and 0.80 eV by this rule, whose mean error was 0.50 eV (77% of the rises' mean size). 40% of those layers were of O, CO, Cl or F, and 75% on pure metals. A full layer can jam, since a step's products need their whole size in it, which can give a false lack of growth. Growth can be very sensitive to those sizes: making one residue 7% smaller cut one cycle's a hundredfold, and giving fragments that differ only in H their own sizes, in place of one, moved some onsets by over 200 K, in several functionals alike. The model also assumes that H crowds only H, that bare metal atoms crowd only each other, that a co-reactant's own O, N, halogen, Si, B, Al or Zn species crowd only each other (but for O beside a halide or oxide precursor), and that all the rest crowd each other. In DFT's layers those groups do crowd each other. The assumption stands in for a real layer's defects and for reactions on top of it, so the groups' amounts can add up to more than a real face holds. One further run has a single group. Where a layer was calculated in two cells, and its lone fragment binds more strongly in the wider one than in the narrower, that gain is left out, as is any smaller repulsion."}, "checks_against_measurements": ["This model missed our pass mark against published processes (70% of each outcome right, and temperatures within 50 K, better than guessing their median and 75% in order). So did an earlier version, whose cases guided its changes. It ran at its own doses, on flat faces, and is fitted to no case, but wasn't built blind to any. Growth counted, self-limited or not, at any temperature that the paper tried, unless one foreign solid stayed favoured. The figures are rev-vdW-DF2's. Its new cases are too few for a pass. Of 6 processes that grew the metal, it grew it in 3, but all of those are just old cases with one more dose. In 6 that grew an oxide or a nitride, it grew no metal, but nothing else either. For 7 precursors, its temperatures of decomposition were a mean 219 K from the published ones (42% of the absolute temperature; +162 K with its sign), or 120 K (23%; +40 K) if their carbon can become graphite, against 85 K for guessing their median. Many of the published ones are only upper bounds, and one is disputed. On the old cases, which are no test of the changes, it grew the metal in 19 of the 24 that did (RPBE in 4, and rev-vdW-DF2 in 2 if every adsorbate crowds every other), and wrongly in 3 of the 11 that didn't. It was off by 78 K (16%; +58 K) in 18 lowest reported temperatures of growth, against 47 K for guessing, and by 267 K (50%; +255 K) in 8 of decomposition, or 126 K (24%; +37 K) with graphite, against 86 K. Temperatures outside 50 to 650 °C count as those ends, and without graphite 9 of the 15 precursors didn't decompose below 650 °C. Most of the processes that grew the metal burn the ligands of Ru, Rh or Ir, and none confirms the model's growth from a chloride, or of a silicide or an aluminide.", "Against the tabulated enthalpies of 26 whole reactions of 12 precursors (halides, carbonyls and RuO₄), for each molecule of precursor, the mean absolute error was 1.57 eV (47% of the mean size) in rev-vdW-DF2, 1.59 (47%) in r²SCAN+rVV10, 1.94 (57%) in optB88-vdW and 1.76 (52%) in RPBE. Every one was too far uphill in every method, so the methods' spread doesn't show this error. VASP repeated three of them in all but RPBE, and was a further 0.05 to 0.36 eV uphill (2% to 13% of the error). In rev-vdW-DF2, 93 differences between them of over 0.3 eV (5.1 on average) were 15% off, and 95% had the right sign. So rev-vdW-DF2 missed our pass mark (0.5 eV and 15%). For 3 that burn two precursors' ligands, the mean absolute error was 5.53 eV (8.9% of the mean size) in rev-vdW-DF2, 4.46 (7.1%) in r²SCAN+rVV10, 5.67 (9.1%) in optB88-vdW and 4.88 (7.8%) in RPBE. So rev-vdW-DF2 missed our pass mark (the same).", "Against 15 barriers of small molecules on Ru, Rh, Ir and NiAl, derived from measurements (three are those of functionals that match molecular beams, one of them RPBE), the mean absolute error was 0.41 eV (46% of the mean size) in rev-vdW-DF2, 0.50 (55%) in r²SCAN+rVV10, 0.35 (39%) in optB88-vdW and 0.16 (18%) in RPBE. On average rev-vdW-DF2 put the 7 from the gas 0.56 eV (77%) too low, the 5 splittings on the surface 0.29 eV (31%) too low and the 3 recombinations 0.28 eV (22%) too high. In rev-vdW-DF2, 29 differences between them of over 0.2 eV (0.87 on average) were 58% off, and 86% had the right sign. So rev-vdW-DF2 missed our pass mark (0.2 eV and 25%, with differences under 50% off and 85% right in sign). RPBE met it. Trends between faces are barely tested. No measured case had a halogen, a precursor or a large ligand, or was on Mo or a silicide.", "Against 9 binding energies of H, O and small molecules on Ru, Rh and Ir, derived from measurements, the mean absolute error was 0.33 eV (29% of the mean size) in rev-vdW-DF2, 0.49 (43%) in r²SCAN+rVV10, 0.33 (29%) in optB88-vdW and 0.29 (25%) in RPBE. In rev-vdW-DF2, all of them were too strong. RPBE's error is mostly that of NH₃ and two alkanes, which it binds too weakly or not at all. In rev-vdW-DF2, 7 differences between them of over 0.2 eV (0.61 on average) were 25% off, and 100% had the right sign. So rev-vdW-DF2 missed our pass mark (0.2 eV and 25%, with differences under 50% off and 85% right in sign). Trends between faces are barely tested. No measured case had a halogen, a precursor or a large ligand, or was on Mo or a compound."], "this_network": {"fragments": 58, "steps": {"with a saddle": 83, "with an estimated top": 3, "dropped, since a fragment of theirs falls apart by itself": 1}, "layers": 12}, "how_steps_are_given": "Each functional's list is the reaction energy and the barrier (electronic, in eV), and log10 of the rate constant per second at 200, 300 and 400 °C. All are for the bare face, and count from reactants that lie apart, so crowding changes them. A rate is the constant times each reactant's coverage, and a landing's is for one site at its dose's pressure. The bonds and the prefactor are rev-vdW-DF2's, and the prefactor goes with the electronic barrier at 300 °C. The lists of fastest steps rank only scissions, chosen transfers and desorption, and not additions or most other reverse steps, which may be faster.", "cycle": {"simulation": "rev-vdW-DF2's at 275 °C", "outcome": "self-limited growth, with solid C favoured", "its last cycle's balance for each Ir atom, to two figures, without traces but with side reactions, which an endless supply of gas can make huge": "Ir(hfac)(CO)2(g) + 110000 HCHO(g) → Ir(s) + 0.072 Hhfac(g) + 1.8 CF3CHO(g) + 0.45 C2H4(g) + 0.083 CO2(g) + 110000 CO(g) + 110000 H2(g)", "route": "One closed route along that cycle's net flows, for one unit of Ir. Others run beside it, so its net reaction needn't be the balance.", "net": {"reaction": "Ir(hfac)(CO)2(g) + 3/2 HCHO(g) → Ir(s) + 2 CF3CHO(g) + 1/2 C2H4(g) + 7/2 CO(g)", "electronic energy, and free energy at 200, 300 and 400 °C with each gas at 1 bar, in eV": {"rev-vdW-DF2": [2.73, -0.32, -0.9, -1.48], "r²SCAN+rVV10": [2.96, -0.09, -0.67, -1.25], "optB88-vdW": [2.72, -0.34, -0.92, -1.5], "RPBE": [2.23, -0.82, -1.41, -1.98]}, "agreement": "The functionals agree on the sign at 300 °C, where they differ by up to 0.74 eV, or 76% of its mean size.", "by_other_methods": {"about": "Enthalpy at 298 K, partly from measurement. The gases and the solid's free atoms are in each method, in Gaussians, with rev-vdW-DF2's vibrations. The atoms condense by their elements' measured enthalpies of sublimation (CRC Handbook, 2000), and a compound forms from its elements in rev-vdW-DF2. It has no spin–orbit coupling, whose lowering of a heavy atom would put deposition further downhill. No rate or simulation uses it. Against the tabulated enthalpies of 12 reductions of gaseous halides and oxides by H₂, the mean absolute error was 0.46 eV (20% of the mean size) in ωB97M-V, 0.55 (23%) in ωB97M(2) and 0.35 (15%) in CCSD(T). So ωB97M-V missed our pass mark (0.5 eV and 15%). On the 26 reactions by which the slabs' methods were checked, the mean absolute error was 0.72 eV (21% of the mean size) in ωB97M-V, 0.85 (25%) in ωB97M(2) and 0.32 (9.4%) in CCSD(T). On the 3 that burn ligands, the mean absolute error was 1.68 eV (2.7% of the mean size) in ωB97M-V, 1.68 (2.7%) in ωB97M(2) and 0.32 (2.1%) in CCSD(T) (on the 1 that gave a value). No scored case had Rh or Ir.", "enthalpy_at_25_°C_eV": {"CCSD(T)": 1.54, "ωB97M-V": 1.33, "ωB97M(2)": 2.05}}}, "doses": [{"dose": "Ir(hfac)(CO)2", "sum": "Ir(hfac)(CO)2(g) + 2 C* → Ir(s) + 2 CC(CF3)O* + 2 CO(g) + CH*", "steps": [{"step": "Ir(hfac)(CO)2(g) → Ir(hfac)(CO)2*", "rev-vdW-DF2": [-2.85, 0.0, 3.6, 3.5, 3.5], "r²SCAN+rVV10": [-3.62, 0.0, 3.6, 3.5, 3.5], "optB88-vdW": [-2.84, 0.0, 3.6, 3.5, 3.5], "RPBE": [-0.07, 0.0, -2.3, -2.4, -2.4]}, {"step": "Ir(hfac)(CO)2* → Ir(hfac)(CO)* + CO*", "rev-vdW-DF2": [-0.17, 0.32, 9.6, 10.3, 10.7], "r²SCAN+rVV10": [-0.23, 0.28, 10.1, 10.6, 11.0], "optB88-vdW": [-0.2, 0.3, 9.8, 10.4, 10.8], "RPBE": [-0.38, 0.22, 10.6, 11.1, 11.4], "bonds_at_the_saddle": "Ir–C 2.92 Å", "log10_prefactor": 13.1}, {"step": "Ir(hfac)(CO)* → Ir(hfac)* + CO*", "rev-vdW-DF2": [-0.08, 0.44, 8.3, 9.2, 9.9], "r²SCAN+rVV10": [0.15, 0.65, 6.2, 7.4, 8.3], "optB88-vdW": [-0.07, 0.43, 8.5, 9.4, 10.0], "RPBE": [-1.31, 0.0, 13.0, 13.1, 13.1], "bonds_at_the_saddle": "Ir–C 2.72 Å", "log10_prefactor": 13.1}, {"step": "Ir(hfac)* → Ir(CF3C(O)CC(CF3)O)* + H*", "rev-vdW-DF2": [0.0, 1.24, 1.0, 2.9, 4.4], "r²SCAN+rVV10": [-0.38, 1.02, 3.4, 5.0, 6.1], "optB88-vdW": [0.13, 1.4, -0.7, 1.6, 3.2], "RPBE": [1.36, 2.58, -13.3, -8.8, -5.6], "bonds_at_the_saddle": "C–H 1.50 Å", "log10_prefactor": 13.9}, {"step": "Ir(CF3C(O)CC(CF3)O)* → Ir* + CF3C(O)CC(CF3)O*", "rev-vdW-DF2": [0.37, 1.01, 2.5, 4.5, 5.8], "r²SCAN+rVV10": [0.48, 1.1, 1.5, 3.6, 5.1], "optB88-vdW": [0.31, 0.95, 3.2, 5.0, 6.3], "RPBE": [0.12, 0.87, 4.0, 5.7, 6.8], "bonds_at_the_saddle": "Ir–O 2.61 Å", "log10_prefactor": 13.4}, {"step": "CF3C(O)CC(CF3)O* → CC(CF3)O* + CF3CO*", "rev-vdW-DF2": [-0.19, 0.61, 6.9, 7.9, 8.6], "r²SCAN+rVV10": [-0.28, 0.56, 7.4, 8.3, 9.0], "optB88-vdW": [-0.11, 0.7, 5.9, 7.1, 7.9], "RPBE": [-0.24, 0.77, 5.0, 6.4, 7.3], "bonds_at_the_saddle": "C–C 1.98 Å", "log10_prefactor": 13.2}, {"step": "CF3CO* + C* → CC(CF3)O*", "rev-vdW-DF2": [0.12, 0.76, 4.9, 6.3, 7.3], "r²SCAN+rVV10": [0.22, 0.85, 4.0, 5.5, 6.6], "optB88-vdW": [0.13, 0.78, 4.7, 6.1, 7.1], "RPBE": [0.18, 0.81, 4.3, 5.8, 6.9], "bonds_at_the_saddle": "C–C 2.04 Å", "log10_prefactor": 13.0}, {"step": "CO* → CO(g)", "times": "2", "rev-vdW-DF2": [2.18, 2.18, -6.5, -2.7, 0.0], "r²SCAN+rVV10": [2.43, 2.43, -9.2, -4.8, -1.8], "optB88-vdW": [2.13, 2.13, -6.0, -2.3, 0.4], "RPBE": [1.8, 1.8, -2.5, 0.7, 2.9], "log10_prefactor": 16.5}, {"step": "C* + H* → CH*", "rev-vdW-DF2": [-0.47, 0.63, 6.5, 7.6, 8.4], "r²SCAN+rVV10": [-0.37, 0.68, 6.0, 7.2, 8.1], "optB88-vdW": [-0.5, 0.66, 6.2, 7.3, 8.2], "RPBE": [-0.54, 0.62, 6.6, 7.7, 8.5], "bonds_at_the_saddle": "C–H 1.53 Å", "log10_prefactor": 13.2}, {"step": "Ir* → Ir(s)", "reaction_energy_eV": {"rev-vdW-DF2": -1.83, "r²SCAN+rVV10": -1.93, "optB88-vdW": -1.73, "RPBE": -1.72}}]}, {"dose": "HCHO", "sum": "2 CC(CF3)O* + 3/2 HCHO(g) + CH* → 2 CF3CHO(g) + 1/2 C2H4(g) + 3/2 CO(g) + 2 C*", "steps": [{"step": "CC(CF3)O* → CF3CO* + C*", "times": "2", "rev-vdW-DF2": [-0.12, 0.64, 6.4, 7.6, 8.4], "r²SCAN+rVV10": [-0.22, 0.62, 6.6, 7.8, 8.6], "optB88-vdW": [-0.13, 0.65, 6.3, 7.5, 8.4], "RPBE": [-0.18, 0.63, 6.5, 7.7, 8.5], "bonds_at_the_saddle": "C–C 2.04 Å", "log10_prefactor": 13.3}, {"step": "HCHO(g) → HCHO*", "times": "3/2", "rev-vdW-DF2": [-1.08, 0.0, 5.2, 5.1, 5.1], "r²SCAN+rVV10": [-1.33, 0.0, 5.2, 5.1, 5.1], "optB88-vdW": [-1.03, 0.0, 5.2, 5.1, 5.1], "RPBE": [-0.27, 0.0, 2.5, 2.3, 2.1]}, {"step": "HCHO* → HCO* + H*", "times": "3/2", "rev-vdW-DF2": [-0.62, 0.18, 11.6, 11.8, 12.0], "r²SCAN+rVV10": [-0.71, 0.21, 11.3, 11.6, 11.8], "optB88-vdW": [-0.61, 0.2, 11.4, 11.7, 11.9], "RPBE": [-0.69, 0.14, 12.0, 12.2, 12.3], "bonds_at_the_saddle": "C–H 1.15 Å", "log10_prefactor": 13.5}, {"step": "HCO* → CO* + H*", "times": "3/2", "rev-vdW-DF2": [-1.07, 0.51, 8.8, 9.6, 10.2], "r²SCAN+rVV10": [-1.16, 0.61, 7.7, 8.8, 9.5], "optB88-vdW": [-1.07, 0.5, 8.9, 9.7, 10.3], "RPBE": [-1.24, 0.36, 10.4, 10.9, 11.3], "bonds_at_the_saddle": "C–H 1.18 Å", "log10_prefactor": 14.1}, {"step": "CF3CO* + H* → CF3CHO*", "times": "2", "rev-vdW-DF2": [0.53, 0.71, 3.9, 5.3, 6.2], "r²SCAN+rVV10": [0.58, 0.8, 3.0, 4.5, 5.6], "optB88-vdW": [0.51, 0.72, 3.8, 5.2, 6.2], "RPBE": [0.7, 0.79, 3.2, 4.6, 5.7], "bonds_at_the_saddle": "C–H 1.20 Å", "log10_prefactor": 11.6}, {"step": "CF3CHO* → CF3CHO(g)", "times": "2", "rev-vdW-DF2": [1.14, 1.14, 7.0, 9.0, 10.3], "r²SCAN+rVV10": [1.5, 1.5, 3.2, 5.8, 7.6], "optB88-vdW": [1.15, 1.15, 6.9, 8.9, 10.2], "RPBE": [0.02, 0.02, 13.0, 13.1, 13.1], "log10_prefactor": 19.0}, {"step": "CO* → CO(g)", "times": "3/2", "values": "as above"}, {"step": "2 CH* → C2H2*", "times": "1/2", "rev-vdW-DF2": [0.63, 1.26, -0.6, 1.8, 3.5], "r²SCAN+rVV10": [0.71, 1.31, -1.2, 1.3, 3.0], "optB88-vdW": [0.56, 1.23, -0.3, 2.0, 3.6], "RPBE": [0.58, 1.23, -0.3, 2.0, 3.6], "bonds_at_the_saddle": "C–C 2.33 Å", "log10_prefactor": 12.9}, {"step": "C2H2* + H* → CH2CH*", "times": "1/2", "rev-vdW-DF2": [0.35, 0.67, 5.7, 6.9, 7.8], "r²SCAN+rVV10": [0.48, 0.69, 5.4, 6.7, 7.6], "optB88-vdW": [0.29, 0.71, 5.3, 6.6, 7.5], "RPBE": [0.29, 0.67, 5.7, 6.9, 7.8], "bonds_at_the_saddle": "C–H 1.37 Å", "log10_prefactor": 12.8}, {"step": "CH2CH* + H* → C2H4*", "times": "1/2", "rev-vdW-DF2": [0.17, 0.45, 8.0, 8.8, 9.4], "r²SCAN+rVV10": [0.25, 0.45, 8.0, 8.8, 9.4], "optB88-vdW": [0.08, 0.48, 7.6, 8.5, 9.2], "RPBE": [0.06, 0.45, 8.0, 8.8, 9.4], "bonds_at_the_saddle": "C–H 1.48 Å", "log10_prefactor": 12.7}, {"step": "C2H4* → C2H4(g)", "times": "1/2", "rev-vdW-DF2": [1.39, 1.39, 2.7, 5.1, 6.8], "r²SCAN+rVV10": [1.6, 1.6, 0.4, 3.2, 5.2], "optB88-vdW": [1.35, 1.35, 3.1, 5.5, 7.1], "RPBE": [0.61, 0.61, 11.0, 12.0, 12.7], "log10_prefactor": 17.3}]}]}, "competing_reactions": {"fastest_steps_of_each_reactant_and_ligand": {"Ir(hfac)(CO)2*": [{"step": "Ir(hfac)(CO)2* → Ir(hfac)(CO)* + CO*", "values": "as above"}, {"step": "Ir(hfac)(CO)2* → Ir(CO)2* + hfac*", "note": "Its top is the highest of several saddles.", "rev-vdW-DF2": [0.14, 0.85, 4.2, 5.8, 6.9], "r²SCAN+rVV10": [0.12, 0.81, 4.6, 6.1, 7.2], "optB88-vdW": [0.18, 0.87, 3.9, 5.6, 6.7], "RPBE": [-0.08, 0.88, 3.9, 5.5, 6.7], "bonds_at_the_saddle": "Ir–O 2.31 Å", "log10_prefactor": 13.3}, {"step": "Ir(hfac)(CO)2* → Ir(CF3C(O)CC(CF3)O)(CO)2* + H*", "rev-vdW-DF2": [-0.1, 1.06, 3.5, 5.3, 6.6], "r²SCAN+rVV10": [-0.16, 1.05, 3.7, 5.4, 6.7], "optB88-vdW": [0.01, 1.18, 2.2, 4.2, 5.6], "RPBE": [-0.15, 1.0, 4.1, 5.8, 7.0], "bonds_at_the_saddle": "C–H 1.47 Å", "log10_prefactor": 14.6}, {"step": "Ir(hfac)(CO)2* → Ir(hfac)(CO)2(g)", "rev-vdW-DF2": [2.85, 2.85, -10.7, -5.4, -1.8], "r²SCAN+rVV10": [3.62, 3.62, -18.9, -12.2, -7.5], "optB88-vdW": [2.84, 2.84, -10.7, -5.4, -1.7], "RPBE": [0.07, 0.07, 13.0, 13.1, 13.1], "log10_prefactor": 19.6}], "HCHO*": [{"step": "HCHO* → HCO* + H*", "values": "as above"}, {"step": "HCHO* → HCHO(g)", "rev-vdW-DF2": [1.08, 1.08, 7.0, 8.8, 10.0], "r²SCAN+rVV10": [1.33, 1.33, 4.3, 6.6, 8.1], "optB88-vdW": [1.03, 1.03, 7.5, 9.2, 10.4], "RPBE": [0.27, 0.27, 13.0, 13.1, 13.1], "log10_prefactor": 18.3}, {"step": "HCHO* → CH2* + O*", "rev-vdW-DF2": [-0.17, 0.98, 3.4, 5.2, 6.4], "r²SCAN+rVV10": [-0.21, 1.03, 2.9, 4.8, 6.1], "optB88-vdW": [-0.15, 0.95, 3.8, 5.5, 6.6], "RPBE": [-0.14, 0.98, 3.5, 5.2, 6.4], "bonds_at_the_saddle": "C–O 2.16 Å", "log10_prefactor": 13.8}], "CO*": [{"step": "CO* → CO(g)", "values": "as above"}, {"step": "CO* → C* + O*", "rev-vdW-DF2": [1.25, 3.12, -20.5, -14.8, -10.8], "r²SCAN+rVV10": [1.18, 3.24, -21.8, -15.9, -11.8], "optB88-vdW": [1.36, 3.23, -21.7, -15.8, -11.7], "RPBE": [1.66, 3.49, -24.5, -18.1, -13.6], "bonds_at_the_saddle": "C–O 1.82 Å", "log10_prefactor": 12.6}], "hfac*": [{"step": "hfac* → CHC(CF3)O* + CF3CO*", "rev-vdW-DF2": [-0.39, 0.44, 8.8, 9.6, 10.2], "r²SCAN+rVV10": [-0.33, 0.55, 7.6, 8.6, 9.3], "optB88-vdW": [-0.39, 0.38, 9.4, 10.1, 10.6], "RPBE": [-1.02, 0.1, 12.4, 12.6, 12.7], "bonds_at_the_saddle": "C–C 2.14 Å", "log10_prefactor": 13.5}, {"step": "hfac* → CF3C(O)CC(CF3)O* + H*", "rev-vdW-DF2": [-0.09, 0.68, 7.6, 8.6, 9.4], "r²SCAN+rVV10": [-0.07, 0.7, 7.4, 8.5, 9.3], "optB88-vdW": [-0.1, 0.78, 6.6, 7.8, 8.6], "RPBE": [-0.44, 0.65, 7.9, 8.9, 9.6], "bonds_at_the_saddle": "C–H 1.54 Å", "log10_prefactor": 14.6}]}, "the_precursor_alone": {"about": "One dose and purge of the precursor on the clean face at 400 °C, in rev-vdW-DF2's simulation.", "gases_given_off_less_taken_up_per_nm2": {"CO(g)": 6.2, "Ir(hfac)(CO)2(g)": -3.1, "CF3CHO(g)": 2.1, "H2(g)": 0.48, "CO2(g)": 0.32, "HF(g)": 0.11, "O2(g)": 0.1}, "left_on_each_nm2": {"CF*": 4.5, "CF3C(O)CC(CF3)O*": 1.1, "O*": 0.77, "CC(CF3)O*": 0.41, "CF3CO*": 0.15}, "one_of_its_routes": "Ir(hfac)(CO)2(g) → Ir(s) + CF3C(O)CC(CF3)O* + 2 CO(g) + 1/2 H2(g)", "steps": [{"step": "Ir(hfac)(CO)2(g) → Ir(hfac)(CO)2*", "values": "as above"}, {"step": "Ir(hfac)(CO)2* → Ir(hfac)(CO)* + CO*", "values": "as above"}, {"step": "Ir(hfac)(CO)* → Ir(CO)* + hfac*", "note": "Its top is the highest of several saddles.", "rev-vdW-DF2": [0.27, 0.68, 5.7, 6.9, 7.8], "r²SCAN+rVV10": [0.24, 0.67, 5.9, 7.1, 7.9], "optB88-vdW": [0.35, 0.74, 5.1, 6.4, 7.4], "RPBE": [0.34, 0.74, 5.1, 6.4, 7.4], "bonds_at_the_saddle": "Ir–O 3.19 Å", "log10_prefactor": 13.0}, {"step": "hfac* → CF3C(O)CC(CF3)O* + H*", "values": "as above"}, {"step": "Ir(CO)* → Ir* + CO*", "rev-vdW-DF2": [0.11, 0.48, 7.4, 8.2, 8.8], "r²SCAN+rVV10": [0.08, 0.45, 7.6, 8.4, 9.0], "optB88-vdW": [0.12, 0.52, 6.9, 7.9, 8.5], "RPBE": [0.26, 0.73, 4.7, 6.0, 7.0], "bonds_at_the_saddle": "Ir–C 2.27 Å", "log10_prefactor": 12.4}, {"step": "CO* → CO(g)", "times": "2", "values": "as above"}, {"step": "2 H* → H2*", "times": "1/2", "rev-vdW-DF2": [0.96, 1.01, 4.0, 6.0, 7.3], "r²SCAN+rVV10": [1.18, 1.19, 2.2, 4.4, 6.0], "optB88-vdW": [0.88, 0.95, 4.7, 6.5, 7.8], "RPBE": [0.77, 0.93, 4.9, 6.7, 7.9], "bonds_at_the_saddle": "H–H 0.76 Å", "log10_prefactor": 14.9}, {"step": "H2* → H2(g)", "times": "1/2", "rev-vdW-DF2": [0.05, 0.05, 11.1, 11.0, 11.0], "r²SCAN+rVV10": [0.06, 0.06, 11.0, 10.9, 10.9], "optB88-vdW": [0.06, 0.06, 11.0, 10.9, 10.9], "RPBE": [-0.02, 0.0, 11.8, 11.6, 11.5], "log10_prefactor": 11.4}, {"step": "Ir* → Ir(s)", "values": "as above"}]}, "by_thermodynamics": {"about": "Each reactant's most favourable overall reaction by itself or with the film, whatever its rate, among the calculated solids and this network's gases, by rev-vdW-DF2's free energy at 300 °C.", "Ir(hfac)(CO)2": {"reaction": "Ir(hfac)(CO)2(g) → 5/6 IrF6(s) + 1/6 Ir(s) + 5 C(s) + 2 CO2(g) + HF(g)", "electronic energy, and free energy at 200, 300 and 400 °C with each gas at 1 bar, in eV": {"rev-vdW-DF2": [-0.59, -1.8, -2.03, -2.26], "r²SCAN+rVV10": [-0.62, -1.82, -2.05, -2.28], "optB88-vdW": [-0.9, -2.1, -2.33, -2.56], "RPBE": [0.02, -1.19, -1.42, -1.65]}, "agreement": "The functionals agree on the sign at 300 °C, where they differ by up to 0.91 eV, or 46% of its mean size."}, "HCHO": {"reaction": "HCHO(g) → 1/2 CO2(g) + 1/2 CH4(g)", "electronic energy, and free energy at 200, 300 and 400 °C with each gas at 1 bar, in eV": {"rev-vdW-DF2": [-1.35, -1.21, -1.19, -1.17], "r²SCAN+rVV10": [-1.45, -1.31, -1.29, -1.28], "optB88-vdW": [-1.33, -1.19, -1.17, -1.15], "RPBE": [-1.36, -1.22, -1.21, -1.19]}, "agreement": "The functionals agree on the sign at 300 °C, where they differ by up to 0.12 eV, or 10% of its mean size."}}, "decomposition_in_the_gas": {"method": "Single points in Gaussian bases in our DFT code, on PBE0-D3(BJ) structures, for the single steps that a search with the learned potential OrbMol-v2 found likeliest. Saddles have transition-state theory's rates, and bonds that break without one a ceiling, from rejoining at every collision. The rates are for 10 Pa of the vapour in 100 Pa of N2, and are forward ones alone, so less is lost where the products rejoin. Surfaces, chains and routes of several steps aren't counted, and can be far faster. Against 5 measured rates of silanes' and aluminium alkyls' eliminations at high pressure, the rates were off by a mean factor of 18.1 in ωB97M-V, 19.8 in PBE0-D3(BJ) and 86.0 in r²SCAN-D4. As free-energy barriers, in ωB97M-V, 8 differences between them of over 0.2 eV (0.68 on average) were 29% off, and 100% had the right sign. So ωB97M-V missed our pass mark (tenfold, with differences under 50% off and 85% right in sign). No transition metal's rate was checked, nor the slowing at low pressure. These rates aren't in the simulation.", "Ir(hfac)(CO)2": {"fastest_at_400_°C": "Ir(hfac)(CO)2 → Ir(hfac)(CO) + CO", "log10 of a ceiling on the calculated channels' forward rate per second at 200, 300 and 400 °C": {"ωB97M-V": [-11.9, -6.6, -2.9], "PBE0-D3(BJ)": [-14.6, -9.0, -4.9], "r²SCAN-D4": [-12.3, -7.7, -4.5], "ωB97M(2)": [-13.8, -8.2, -4.3], "CCSD(T)": [-13.0, -7.5, -3.6]}}, "HCHO": {"fastest_at_400_°C": "HCHO → CO + H2", "log10 of the calculated channels' forward rate per second at 200, 300 and 400 °C": {"ωB97M-V": [-27.2, -20.6, -16.0], "PBE0-D3(BJ)": [-26.6, -20.1, -15.5], "r²SCAN-D4": [-25.1, -18.9, -14.5], "ωB97M(2)": [-28.1, -21.3, -16.5], "CCSD(T)": [-27.1, -20.5, -15.9]}}}}, "simulated_growth": {"about": "Simulated every 25 °C. Growth is the metal's atoms a nm² in the last cycle, and counts from 0.15. It's unlimited, as in chemical vapour deposition, if it's over 30 or if a dose of the precursor by itself still deposits over a quarter as much after 200 to 1,900 s of it, on the shared steps, which lack any traps or routes that this cycle's add. That deposit may then still be changing, by tenfold or more. What one reactant deposits otherwise is named at about that share, and etching is a net loss of the metal. Such rates assume an endless supply of gas. Self-limited growth needn't be saturated, since the cycle may clear the residues that stop a reactant by itself. A window is where growth is self-limited, the metal's share of the deposit is within 9 at.% of the film's, the precursor doesn't go on depositing with its residues, and no foreign solid is named. One is named only if it's favoured at the end of every dose (in unlimited growth, of the precursor's), among the elements and the incomplete set of compounds, nearly all binary, that were calculated. The face also has to hold over one atom a nm² of each of its foreign elements, even if only in whole ligands, so a solid may be favoured within a window too. Of several, the one that gains most for each of its atoms is named, though another may be more stable. All four functionals put every checked deposition from a halide, a carbonyl or RuO4 too far uphill, by about half of its enthalpy's mean size, so a lack of growth, or etching, may be false even where they agree.", "doubt": "The precursor's carbon has no sink in the model's main runs, so any that stays shuts the face, and limits the growth by assumption. A lack of deposition by the precursor alone, or a window's upper end, is therefore no sign that it's stable. In the other limit, if its carbon can also become graphite with no barrier, which may be too easy, the precursor alone still stops up to 650 °C in rev-vdW-DF2. Other residues, or fragments that don't reach bare C, can still shut the face, so that is no sign of stability either. ", "rev-vdW-DF2": {"outcomes": {"50 to 200 °C": "no growth of Ir, with solid C favoured", "225 to 275 °C": "self-limited growth, with solid C favoured", "300 to 375 °C": "no growth of Ir, with solid C favoured", "400 to 650 °C": "self-limited growth, with solid C favoured"}, "°C": [100, 150, 200, 250, 300, 350, 400], "Ir in a cycle": [0, 0, 0.11, 0.58, 0.039, 0.0054, 0.18], "Ir from the precursor alone, with no sink for its carbon": [0, 0.011, 0, 0, 0, 0, 0], "Ir from the precursor alone, if its residues can form solids, and its carbon graphite, with no barrier": [0, 0.013, 0, 0, 0, 0, 0], "still_changing_in_the_last_cycle": "175 and 250 to 300 °C", "earlier_cycles_that_did_grow_where_the_last_doesn't,_if_ten_or_more": {"200 °C": 33, "300 °C": 60, "325 °C": 11}, "C left in broken ligands by its first dose": [6.0, 6.3, 6.9, 11, 12, 12, 11], "at_200_°C_where_the_cycles_give_no_growth": {"left_on_each_nm2": {"CH*": 4.4, "CCO*": 1.7, "CO*": 1.3, "CF*": 0.78}, "most_limiting_step": "CO* → CO(g), in the dose and purge of HCHO. Its barrier on the bare face is 2.18 eV. Made ten times faster both ways, it raises the growth a few cycles later from 0.11 to 0.31, the most of 21 tried that pile up no residue. Over the last 20 of 200 more cycles the mean growth is 0.28 with that haste, and 0.11 without."}}, "r²SCAN+rVV10": {"outcomes": {"50 °C": "no growth of Ir", "75 to 200 °C": "no growth of Ir, with solid C favoured", "225 to 275 °C": "self-limited growth, with solid C favoured", "300 to 425 °C": "no growth of Ir, with solid C favoured", "450 to 650 °C": "self-limited growth, with solid C favoured"}, "°C": [100, 150, 200, 250, 300, 350, 400], "Ir in a cycle": [0, 0, 0.073, 0.63, 0.047, 0, 0.0098], "Ir from the precursor alone, with no sink for its carbon": [0, 0, 0, 0, 0, 0, 0], "Ir from the precursor alone, if its residues can form solids, and its carbon graphite, with no barrier": [0, 0, 0.0057, 0, 0, 0, 0], "still_changing_in_the_last_cycle": "250 to 325 °C", "earlier_cycles_that_did_grow_where_the_last_doesn't,_if_ten_or_more": {"300 °C": 61, "325 °C": 31, "350 °C": 10}, "C left in broken ligands by its first dose": [6.8, 6.3, 6.6, 8.8, 12, 12, 12], "at_200_°C_where_the_cycles_give_no_growth": {"left_on_each_nm2": {"CO*": 4.0, "CH*": 3.1, "CCO*": 1.3, "CC(CF3)O*": 0.29}, "most_limiting_step": "CO* → CO(g), in the dose and purge of HCHO. Its barrier on the bare face is 2.43 eV. Made ten times faster both ways, it raises the growth a few cycles later from 0.072 to 0.29, the most of 19 tried that pile up no residue. Over the last 20 of 200 more cycles the mean growth is 0.21 with that haste, and 0.07 without."}}, "optB88-vdW": {"outcomes": {"50 to 200 °C": "no growth of Ir, with solid C favoured", "225 to 275 °C": "self-limited growth, with solid C favoured", "300 to 375 °C": "no growth of Ir, with solid C favoured", "400 to 650 °C": "self-limited growth, with solid C favoured"}, "°C": [100, 150, 200, 250, 300, 350, 400], "Ir in a cycle": [0, 0, 0.11, 0.8, 0, 0.0074, 0.4], "Ir from the precursor alone, with no sink for its carbon": [0, 0.016, 0, 0, 0, 0, 0], "Ir from the precursor alone, if its residues can form solids, and its carbon graphite, with no barrier": [0, 0.018, 0, 0, 0, 0, 0], "still_changing_in_the_last_cycle": "175 to 200 and 250 to 300 °C", "earlier_cycles_that_did_grow_where_the_last_doesn't,_if_ten_or_more": {"200 °C": 58, "300 °C": 43}, "C left in broken ligands by its first dose": [6.4, 6.5, 7.6, 12, 13, 13, 12], "at_200_°C_where_the_cycles_give_no_growth": {"left_on_each_nm2": {"CH*": 5.2, "CH2C*": 0.65, "CO*": 0.49, "CH3C*": 0.45}, "most_limiting_step": "CO* → CO(g), in the dose and purge of HCHO. Its barrier on the bare face is 2.13 eV. Made ten times faster both ways, it raises the growth a few cycles later from 0.11 to 0.2, the most of 17 tried that pile up no residue. Over the last 20 of 200 more cycles the mean growth is 0.17 with that haste, and 0.11 without."}}, "RPBE": {"outcomes": {"50 °C": "no growth of Ir, with solid C favoured", "75 to 425 °C": "no growth of Ir", "450 to 650 °C": "no growth of Ir, with solid C favoured"}, "°C": [100, 150, 200, 250, 300, 350, 400], "Ir in a cycle": [0, 0, 0, 0, 0, 0, 0], "Ir from the precursor alone, with no sink for its carbon": [0, 0, 0, 0, 0, 0, 0], "Ir from the precursor alone, if its residues can form solids, and its carbon graphite, with no barrier": [0, 0, 0, 0, 0, 0, 0], "C left in broken ligands by its first dose": [0, 0, 0, 0, 0, 0, 0], "at_400_°C_where_the_cycles_give_no_growth": {"left_on_each_nm2": {"C*": 0.79}, "most_limiting_step": "The face is still slowly filling with C, of which the doses remove less than they bring."}}, "rev-vdW-DF2, if every adsorbate crowds every other": {"50 °C": "no growth of Ir", "75 to 175 °C": "no growth of Ir, with solid C favoured", "200 to 650 °C": "self-limited growth, with solid C favoured"}}, "one_simulated_cycle": {"about": "Cycle 100 of rev-vdW-DF2's simulation at 275 °C, on each nm². Only the largest amounts are given.", "doses": [{"dose": "Ir(hfac)(CO)2", "gases_given_off_less_taken_up": {"CO(g)": 0.43, "Ir(hfac)(CO)2(g)": -0.21, "H2(g)": 0.028}, "left_after_its_purge": {"CF*": 8.4, "CH*": 0.6, "CC(CF3)O*": 0.41}}, {"dose": "HCHO", "gases_given_off_less_taken_up": {"HCHO(g)": -24000, "CO(g)": 24000, "H2(g)": 24000, "CF3CHO(g)": 0.38, "C2H4(g)": 0.094, "CO2(g)": 0.017, "Hhfac(g)": 0.015}, "left_after_its_purge": {"CF*": 8.4, "CH*": 0.47, "C*": 0.4}}], "atoms_still_piling_up_in_each_cycle": {"F": 0.019, "C": 0.011}}, "simulated_window_up_to_400_°C": {"rev-vdW-DF2": "none", "r²SCAN+rVV10": "none", "optB88-vdW": "none", "RPBE": "none", "agreement": "No functional has one.", "rev-vdW-DF2, if every adsorbate crowds every other": "none", "self-limited growth, without the window's other conditions": {"rev-vdW-DF2": "225 to 275 and 400 °C", "r²SCAN+rVV10": "225 to 275 °C", "optB88-vdW": "225 to 275 and 400 °C", "RPBE": "none"}}}